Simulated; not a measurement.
{"formula": "Ni5InTe", "space_group": "P4/mmm", "property": "optical response and colour of a metal", "method": {"name": "r²SCAN", "program": "dft", "known_error": "In our tests on 21 metals, its reflectance near 633 nm missed the measured one by 4 percentage points in the median, but by 19 to 28 in copper, TiN and AuAl₂, and in an earlier test by 38 in VN."}, "notes": ["The spectrum is that of independent particles, without local fields or spin–orbit coupling. The free electrons' damping isn't calculated, but taken as 0.1 eV. The transitions between bands are smeared by 0.1 eV, and their lifetimes, which would smooth peaks and dips, are left out.", "A reflectance is a flat surface's at normal incidence, and the colour is that of its mirror reflection in daylight. They and ε are means over polarisations. The film is free-standing and has that mean ε, and the sunlight is AM1.5G. The sphere is far smaller than the wavelength, and a value for a range is a mean over photon energy.", "The lowest plasmon is taken as the first energy at which ε₁ rises through zero with an ε₂ under 2, or under 5 if that zero is sharp. The strongest peak of energy loss can lie far higher. Over 8 eV ε₁ often grazes zero, so the plasmon can be many eV wide, and another zero could have counted. Its energy hasn't been tested against measurement."], "values": {"unscreened_plasma_energy_of_free_electrons_eV": 3.56, "least_unscreened_plasma_energy_over_polarisations_eV": 3.3, "polarisation_of_plasmon_and_onset": "along c", "lowest_plasmon_eV": 16.66, "interband_onset_eV": null, "reflectance_percent": {"450 nm": 49, "550 nm": 61, "633 nm": 67, "650 nm": 68}, "permittivity_at_633_nm": {"ε1": -11, "ε2": 16}, "interband_ε2": {"0.5 eV": 82, "0.75 eV": 70, "1 eV": 68, "1.25 eV": 41, "1.5 eV": 27, "2 eV": 15, "3 eV": 7.8, "5 eV": 7.3}, "plasmonic_quality_−ε1/ε2_at_633_nm": 0.73, "colour_CIELAB": {"L*": 82, "a*": 2, "b*": 11, "C*": 11}, "sunlight_absorbed_by_an_opaque_piece_percent": 35, "daylight_through_a_10_nm_film_percent": 33, "width_of_hyperbolic_range_eV": 0.0, "absorption_of_a_small_sphere_in_water_um2_per_um3": {"400 to 700 nm": 24, "700 to 1350 nm": 3.8}, "mean_interband_ε2_from_800_to_2500_nm": 58}, "structure": {"cell": {"a": 3.731, "c": 7.025}, "sites": [["Ni", "1a", 0, 0, 0], ["Ni", "4i", 0, 0.5, 0.2592], ["In", "1c", 0.5, 0.5, 0], ["Te", "1b", 0, 0, 0.5]], "relaxed_in": "r²SCAN", "starting_structure": "a calculated one from the Alexandria database"}, "ground_state": {"method": "r²SCAN", "program": "dft", "energy_above_hull_meV_per_atom": 113, "magnetic_order": "none"}, "notes_on_the_results": {"notes": ["The free electrons' plasma energy is 3.56 eV (3.3 across c and 4.0 along c). The plasmon is given for light polarised along c, where the crystal conducts best. That polarisation's ε₁ first rises through zero at 0.74 eV, but with an ε₂ of 70 that is too damped to count as a plasmon. The lowest zero that is sharp, or has little loss, is the plasmon at 16.66 eV.", "Up to 8 eV, the mean ε₂ of the transitions between bands has local peaks of 85 at 0.6 eV and 6.7 at 6.4 eV. For light polarised along c, the ε₂ of the transitions between bands is already over 1 at 0.3 eV, the lowest energy that is looked at, so no onset is given. A clear window, in which it stays under 1 just above the plasmon, is looked for only where the plasmon lies under 5 eV.", "At 633 nm, depending on the polarisation, it reflects 65% across c and 72% along c, a contrast of 7 points.", "The absorption of a small sphere of it in water has no strong, clear peak between 0.5 and 5 eV, but rises to 63 μm² per μm³ by 5 eV. The sphere's plasmon needs ε₁ near −3.5 and a small ε₂.", "From 3.17 eV to 4.22 eV, ε₁ is negative for one polarisation and positive for another, and that is the widest of several such stretches. But to count as hyperbolic it has to be larger in size than ε₂ in both, and no such range is 0.05 eV wide. Within that stretch it comes nearest at 3.88 eV, where ε is 1.3 + 7.3i across c and −1.2 + 6.4i along c."]}, "run_times": {"this_property": ["r²SCAN single point with independent-particle optics (7 atoms, 576 k-points, 117 bands, k·p interpolation between the k-points): 80 s on 4 vCPUs (AMD EPYC)."]}}